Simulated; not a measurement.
{"formula": "PrZnPO", "space_group": "R-3m", "property": "Seebeck coefficient against doping and temperature", "of": {"carriers": "electrons"}, "method": {"name": "Boltzmann equation at a constant relaxation time, on r²SCAN's bands with spin–orbit coupling", "program": "VASP 6.6.1 and BoltzTraP2 26.3.1", "known_error": "In our only tests with gaps over 1 eV in r²SCAN, on three oxides and TiCoSb, whose gaps reach 2.2 eV, it fell short of all 14 measured coefficients, typically by a third."}, "notes": ["The bands are VASP's, with its own PAW files, since our DFT code can't give spin–orbit coupling with the PAW files that we made to hold 4f in the core. So their gap without the coupling can differ from the ground state's.", "BoltzTraP2 interpolated the bands from 242 k-points that symmetry leaves distinct, and misses further points near the edges by about 1 meV.", "Each mass is that of one parabolic band with as many electrons and the same conductivity or Seebeck coefficient.", "The values without an axis are for grains of all orientations side by side.", "While one sign of carrier conducts, the coefficient depends on how the relaxation time changes with energy, and not on its length. The second set of values has scattering in proportion to the density of states, which in doped crystals missed measurements by more, nearly always falling short, and sometimes had the wrong sign.", "The highest power factor is sought among the dopings of 10¹⁷ to 10²¹ per cm³ that give the coefficient the carriers' own sign, and leave the Fermi level within 0.5 eV of the gap.", "Doping only moves the Fermi level in the static crystal's bands, which is crude at 10²¹ per cm³. Phonon drag and polarons are left out, and whether the crystal can be so doped or so heated isn't calculated.", "The remaining notes are on the crystal's structure and ground state.", "Pr is calculated as trivalent, with its 4f electrons held in the core, so their moment and levels are left out. Its PAW file is pslibrary's, regenerated with an added f projector that was set by agreement with VASP.", "Pr's filled 4f level can really lie above the anions' bands, and narrow the gap greatly.", "The gap in r²SCAN is typically 20 to 30% too narrow, by our tests."], "caution": "The crystal's structure or ground state is in some doubt; see the notes after the results.", "structure": {"cell": {"a": 4.004, "c": 31.35}, "sites": [["Pr", "6c", 0, 0, 0.1182], ["Zn", "6c", 0, 0, 0.304], ["P", "6c", 0, 0, 0.3847], ["O", "6c", 0, 0, 0.195]], "relaxed_in": "r²SCAN", "starting_structure": "a calculated one from the Materials Project"}, "values": {"net_doping_per_cm3": [1e+18, 1e+19, 1e+20, 1e+21], "seebeck_coefficient_microvolt_per_K": {"300 K": [-614, -416, -223, -63], "600 K": [-690, -492, -295, -110], "900 K": [-729, -531, -334, -141]}, "seebeck_coefficient_with_scattering_by_density_of_states_microvolt_per_K": {"300 K": [-564, -368, -188, -45], "600 K": [-654, -456, -261, -80], "900 K": [-691, -495, -298, -106]}, "seebeck_coefficient_by_axis_microvolt_per_K": {"a": {"300 K": [-614, -416, -223, -62], "600 K": [-689, -491, -294, -108], "900 K": [-727, -530, -332, -139]}, "c": {"300 K": [-615, -417, -224, -70], "600 K": [-698, -499, -303, -120], "900 K": [-739, -541, -343, -151]}}, "conductivity_over_relaxation_time_1e18_per_ohm_m_s": {"300 K": [0.041, 0.41, 4.1, 40], "600 K": [0.04, 0.4, 4.0, 38], "900 K": [0.037, 0.37, 3.7, 34]}, "conductivity_over_relaxation_time_by_axis_1e18_per_ohm_m_s": {"a": {"300 K": [0.054, 0.54, 5.3, 52], "600 K": [0.052, 0.52, 5.2, 49], "900 K": [0.049, 0.48, 4.8, 45]}, "c": {"300 K": [0.015, 0.15, 1.5, 16], "600 K": [0.015, 0.15, 1.5, 15], "900 K": [0.015, 0.15, 1.5, 14]}}, "undoped_seebeck_coefficient_microvolt_per_K": {"900 K": 26}, "undoped_seebeck_coefficient_with_scattering_by_density_of_states_microvolt_per_K": {"900 K": 499}, "undoped_seebeck_coefficient_by_axis_microvolt_per_K": {"a": {"900 K": 88}, "c": {"900 K": -753}}, "undoped_conductivity_over_relaxation_time_1e18_per_ohm_m_s": {"900 K": 0.0017}, "undoped_conductivity_over_relaxation_time_by_axis_1e18_per_ohm_m_s": {"a": {"900 K": 0.0023}, "c": {"900 K": 0.00037}}, "undoped_carriers_of_each_sign_per_cm3": {"900 K": 2.1e+16}, "fermi_level_above_the_conduction_band_bottom_eV": {"300 K": [-0.12, -0.06, 0.01, 0.15], "600 K": [-0.29, -0.17, -0.04, 0.13], "900 K": [-0.48, -0.3, -0.12, 0.11]}, "conductivity_mass_in_electron_masses": {"300 K": [0.69, 0.69, 0.69, 0.71], "600 K": [0.71, 0.71, 0.71, 0.75], "900 K": [0.76, 0.76, 0.76, 0.82]}, "seebeck_mass_in_electron_masses": {"300 K": [2.6, 2.5, 2.5, 2.2], "600 K": [2.3, 2.3, 2.3, 2.0], "900 K": [2.1, 2.1, 2.1, 1.9]}, "highest_power_factor_over_relaxation_time_1e10_W_per_m_K2_s": {"300 K": 23, "600 K": 51, "900 K": 71}, "doping_at_that_power_factor_per_cm3": {"300 K": 3e+20, "600 K": 5e+20, "900 K": 7e+20}, "seebeck_coefficient_at_that_power_factor_microvolt_per_K": {"300 K": -148, "600 K": -162, "900 K": -175}, "gap_of_these_bands_eV": 1.47}, "ground_state": {"method": "r²SCAN", "program": "our DFT code", "energy_above_hull_meV_per_atom": 0, "magnetic_order_without_4f_moments": "none"}, "notes_on_the_results": {"notes": ["The bands have a gap of 1.47 eV, against a gap of 1.49 eV without spin–orbit coupling. The 4f electrons of Pr are held in the core. That leaves out their moments, which would scatter the carriers, and their levels, which may lie in the gap and trap them.", "Within 0.3 eV of their bottom, the conduction bands have minima at the zone-boundary point k = (0, 0, 1.5) (one valley), at a point near k = (0.31, 0.31, 0.04) (2 valleys, 0.01 eV higher) and at the zone-boundary point k = (0, 0.5, 1) (3 valleys, 0.06 eV higher). Here k is in the reciprocal axes of the conventional cell. Valleys with a barrier of under 15 meV between them count as one.", "The undoped values hang on the gap, and the coefficient above all on the assumption that electrons and holes have the same relaxation time. At 900 K they hold only for a perfect crystal, since a real one's defects can outnumber so few carriers. At 300 and 600 K the gap is too wide for the sums to give them.", "The remaining notes are on the crystal's structure and ground state.", "Learned potentials relaxed some other structures of this formula and put them higher, and DFT didn't calculate them, so one may still be lower."]}, "run_times": {"this_property": ["VASP, r²SCAN single point, 2 runs (8 atoms): 46 s (49 k-points, light settings) and 2.2 min (169 k-points) on 4 vCPUs (AMD EPYC).", "VASP, r²SCAN single point with band energies (8 atoms, 100 k-points, bands at 95 k-points): 6.0 min on 4 vCPUs (AMD EPYC).", "VASP, r²SCAN+SOC single point with band energies, 3 runs (8 atoms, 100 k-points): from 9.6 min (bands at 42 k-points) to 25 min (bands at 128 k-points) on 16 vCPUs (AMD EPYC), summing to 48 min.", "BoltzTraP2, band interpolation and Boltzmann transport (8 atoms, 7 bands, 242 irreducible k-points): 7 s on 4 vCPUs (AMD EPYC).", "BoltzTraP2, band interpolation and search for valleys (8 atoms, 7 bands, 242 irreducible k-points): 4 s on 4 vCPUs (AMD EPYC).", "Together these used 13 vCPU-hours."]}}